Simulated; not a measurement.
{"formula": "Na3U2NpN6", "space_group": "C2/m", "property": "relaxed structure and formation energy", "method": {"name": "r²SCAN", "program": "dft", "known_error": "On compounds of Pa to Cm in our tests, with or without rVV10, it missed over 50 measured formation enthalpies by 0.07 to 0.08 eV per atom and 147 volumes by 2.2% on average. Its competing phases and elements may have used any of our builds."}, "notes": ["A learned potential took the relaxation's first steps, and DFT finished it. No distortion of lower symmetry was looked for, except any that an order of spins or orbitals brings, so the crystal may be unstable against one.", "In our tests the cohesive energies of Th to Cm missed by up to 1 eV per atom.", "The states at the Fermi level are averaged over about 0.1 eV.", "A label such as Na1 counts that element's sites, in the structure's order.", "The formation energy is relative to bcc Na, α-U, α-Np and N₂ molecules.", "Our list of phases has no other structure of this formula, so none was compared.", "A partly filled 5f shell has several states in r²SCAN, and a calculation can end in one that is up to 0.1 eV per atom above the lowest, with another gap and another ranking of the magnetic orders. In our tests, r²SCAN's volumes for metals with moments on uranium, plutonium or americium ran from 6% too small to 15% too large. In our tests against measurement, r²SCAN bound U₂N₃ too strongly, by 0.12 to 0.15 eV per atom, though it had UN's formation energy right.", "The moments on uranium and neptunium are the spins alone, without the orbital moment, which opposes the spin and is usually as large or larger. The real moments on uranium and neptunium, and their order, may be quite different, and in many such metals they vanish.", "Uranium and neptunium have no stable isotopes, so this crystal is radioactive.", "DFT can miss strong correlation in the 5f bands of uranium and neptunium, so the real states at the Fermi level may be quite different.", "r²SCAN can give a metal moments that are too large, or that the real one lacks, and can choose the wrong order."], "caution": "Some of these results are doubtful; see the notes after them.", "values": {"formation_energy_eV_per_atom": -1.223, "energy_above_hull_meV_per_atom": 12, "cohesive_energy_eV_per_atom": 5.16, "band_gap_eV": 0.0, "states_at_fermi_level_per_eV_per_atom": 0.39, "unenhanced_sommerfeld_coefficient_mJ_per_K2_per_mol_of_atoms": 0.92, "density_g_per_cm3": 8.0, "volume_Å3_per_atom": 14.98, "magnetic_order": "ferromagnetic", "kind_of_order_is_decided_in_this_method": false, "net_moment_μB_per_formula_unit": 4.0, "formation_energy_with_spin_orbit_eV_per_atom": -1.262, "band_gap_with_spin_orbit_eV": 0.0, "states_at_fermi_level_with_spin_orbit_per_eV_per_atom": 0.38, "dimensions_of_bonding": 3, "is_polar": false, "nearest_neighbours_Å": {"U–N": 2.24, "Np–N": 2.27, "Na–N": 2.65}, "neighbours": {"Na1 and Na2": "6 N at 2.65 to 2.77 Å [NaN₆ octahedron, angles 80 to 100°]", "U": "6 N (2 at 2.24, 3 at 2.26 and 1 at 2.30 Å), 6 Na (1 at 3.43, 2 at 3.46 and 3 at 3.47 Å), 4 U (2 at 3.49 and 2 at 3.53 Å) and 2 Np at 3.52 Å [UN₆ octahedron, angles 78 to 103°]", "Np": "6 N (4 at 2.27 and 2 at 2.36 Å), 6 Na (2 at 3.45 and 4 at 3.47 Å), 2 Np at 3.49 Å and 4 U at 3.52 Å [NpN₆ octahedron, angles 78 to 102°]", "N1": "2 U at 2.24 Å, 1 Np at 2.36 Å and 3 Na (1 at 2.65 and 2 at 2.69 Å)", "N2": "3 U (2 at 2.26 and 1 at 2.30 Å) and 3 Na (2 at 2.70 and 1 at 2.72 Å)", "N3": "1 U at 2.26 Å, 2 Np at 2.27 Å and 3 Na (2 at 2.68 and 1 at 2.77 Å)"}, "shortest_distances_of_other_pairs_Å": {"Na–Na": 3.49}, "lowest_mixture_of_other_formulas": [{"formula": "NaUN2", "space_group": "R-3m", "share_of_atoms": 0.667, "formation_energy_eV_per_atom": -1.274, "structure_is_from": "Alexandria"}, {"formula": "NaNpN2", "space_group": "C2/m", "share_of_atoms": 0.333, "formation_energy_eV_per_atom": -1.157, "structure_is_from": "OQMD"}], "energy_above_that_mixture_meV_per_atom": 12}, "structure": {"cell": {"a": 15.24, "b": 3.49, "c": 6.901, "beta": 101.71}, "sites": [["Na", "2a", 0, 0, 0], ["Na", "4i", 0.3325, 0, 0.6646], ["U", "4i", 0.3332, 0, 0.1675], ["Np", "2c", 0, 0, 0.5], ["N", "4i", 0.156, 0, 0.6264], ["N", "4i", 0.1813, 0, 0.0448], ["N", "4i", 0.4827, 0, 0.2848]], "relaxed_in": "r²SCAN", "before_relaxation": {"source": "a calculated one from the Alexandria database", "space_group": "C2/m", "cell": {"a": 15.231, "b": 3.507, "c": 6.956, "beta": 102.72}, "sites": [["Na", "2a", 0, 0, 0], ["Na", "4i", 0.3334, 0, 0.6661], ["U", "4i", 0.3337, 0, 0.1688], ["Np", "2c", 0, 0, 0.5], ["N", "4i", 0.1552, 0, 0.6271], ["N", "4i", 0.1823, 0, 0.043], ["N", "4i", 0.4822, 0, 0.2839]]}}, "notes_on_the_results": {"notes": ["The values with spin–orbit coupling rest on a further run, with no atom moved and the spins started along c. All the others leave it out. With Pa to Cm we haven't tested the coupling's effect on the formation energy against measurement, and it can differ much between functionals and between programs. The coupling's change in the states at the Fermi level is only rough, above all near a band's edge, since its tetrahedra aren't corrected for the bands' curvature.", "The hull is built from a list of measured and predicted phases of these elements, in the same method. Most of those were relaxed by a learned potential and then loosely by DFT, which in a few left the potential's cell as it was. Where a further search of such a phase's structure and magnetic order ended lower and lowers the hull, that result counts.", "Through its 6 N, Na1 shares edges with 6 Na, 4 U and 2 Np, and corners with 2 U and 4 Np. Through its 6 N, Na2 shares edges with 6 Na, 4 U and 2 Np, and corners with 5 U and 1 Np. Through its 6 N, U shares edges with 6 Na, 4 U and 2 Np, and corners with 6 Na. Through its 6 N, Np shares edges with 6 Na, 4 U and 2 Np, and corners with 6 Na.", "The magnetic order is undecided, since the lowest states are too close to rank with confidence."]}, "run_times": {"relaxation_and_ground_state": ["The learned potential PET-OMat, first guess at the structure, which DFT may not use (12 atoms): 8 s on 4 vCPUs (Intel Xeon).", "r²SCAN single point, 2 runs (12 atoms): 45 s (60 k-points, spin-polarised) and 88 s (270 k-points, light settings) on 4 vCPUs.", "r²SCAN single point, 23 runs (spin-polarised): from 32 s (24 atoms, 135 k-points, light settings) to 11 min (24 atoms, 144 k-points, light settings) on 16 vCPUs, summing to 80 min.", "r²SCAN relaxation, 2 runs (spin-polarised): 4.3 min (12 atoms, 240 k-points, 13 steps) and 1.7 h (48 atoms, 60 k-points, 12 steps) on 16 vCPUs.", "r²SCAN single point with band energies, 2 runs (12 atoms, 588 k-points, spin-polarised): 69 s (bands at 18 k-points) and 1.7 min (bands at 341 k-points) on 16 vCPUs (AMD EPYC).", "r²SCAN single point with density of states (12 atoms, 120 k-points, 960-point k-mesh for the density of states, spin-polarised): 41 s on 16 vCPUs (AMD EPYC).", "r²SCAN+SOC single point with density of states (12 atoms, 120 k-points, 960-point k-mesh for the density of states): 3.9 min on 16 vCPUs (AMD EPYC).", "Together these used 52 vCPU-hours."]}}